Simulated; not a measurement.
{"formula": "CdSnP2", "space_group": "I-42d", "property": "orbital make-up of the electronic states", "method": {"name": "r²SCAN+rVV10, with Löwdin's projections of the states", "program": "our DFT code", "known_error": "In our tests on 61 crystals, our DFT code and VASP agreed within 0.05 eV on a centre and 1 point on a share nine times in ten, but another choice of orbitals often changes a share by 10 to 60% of itself, and typically moves a centre by 0.1 eV, or by 0.3 for an early metal's d and 0.7 for a metal's p."}, "notes": ["Our DFT code projects the states on free atoms' orbitals, made orthogonal by Löwdin's method, and our own script averages over energy, so counts and shares are approximate.", "A shell's centre is the mean energy of the middle 80% of its filled states, over all its element's atoms, and its marks are the means around their 10% and 90% points. Its count includes its share of the bonds, so a formally empty shell has one too.", "In our tests against measurement (in arXiv:1505.05245 and arXiv:2007.11150), r²SCAN put the d states of Zn and Cd 1.6 to 3.2 eV too high.", "Energies are from the valence-band top, and states are counted down to −17 eV. A shell may have gaps between its marks, so its centre is a mean and needn't be a level. Weight in a distant band can pull a mark far out, and the centre too.", "The shares of the highest filled and the lowest empty state are means over any states that are degenerate with them. Those within 0.3 eV can differ, since a flatter band nearby can outweigh that state.", "These states are calculated without spin–orbit coupling, which would split Sn 5p."], "caution": "Some of these results are doubtful; see the notes after them.", "values": {"filled_shells": {"Cd 4d": {"electrons_per_atom": 10.0, "centre_eV": -8.36, "lower_mark_eV": -8.8, "upper_mark_eV": -7.9}, "Sn 5s": {"electrons_per_atom": 1.2, "centre_eV": -8.4, "lower_mark_eV": -12.0, "upper_mark_eV": -5.1}, "Sn 5p": {"electrons_per_atom": 2.2, "centre_eV": null, "lower_mark_eV": null, "upper_mark_eV": -1.9}, "P 3p": {"electrons_per_atom": 4.1, "centre_eV": -2.64, "lower_mark_eV": -6.3, "upper_mark_eV": -0.8}}, "shares_within_0.3_eV_of_the_valence_band_top_percent": {"P 3p": 89, "Cd 4d": 4, "Sn 5p": 2, "the rest": 5}, "shares_within_0.3_eV_of_the_conduction_band_bottom_percent": {"Sn 5s": 24, "P 3p": 22, "the rest": 54}, "shares_of_the_highest_filled_state_percent": {"P 3p": 92, "Cd 4d": 4, "Sn 5p": 1, "the rest": 3}, "shares_of_the_lowest_empty_state_percent": {"Sn 5s": 26, "P 3p": 11, "the rest": 63}}, "structure": {"cell": {"a": 5.911, "c": 11.551}, "sites": [["Cd", "4a", 0, 0, 0], ["Sn", "4b", 0, 0, 0.5], ["P", "8d", 0.2571, 0.25, 0.125]], "relaxed_in": "r²SCAN+rVV10", "starting_structure": "a calculated one from the Materials Project"}, "ground_state": {"method": "r²SCAN+rVV10", "program": "our DFT code", "energy_above_hull_meV_per_atom": 0, "magnetic_order": "none"}, "notes_on_the_results": {"notes": ["Part of Sn 5p lies far down, among the s bands, which pull its lower mark down to −10.8 eV, and can pull its centre too, which comes out at −4.85 eV, so neither is given as a value.", "At the conduction-band bottom the band is so light that few k-points lie near it, so the shares within 0.3 eV of it may be off by 10 points.", "The rest of the states lies in shells that aren't named, such as most elements' outer s, or in no orbital, as between the atoms. At the conduction-band bottom it is so large that the named shells are a poor description. Most metals' empty p shells aren't projected on, so their neighbours' counts and shares take in part of that weight.", "The remaining notes are on the crystal's structure and ground state.", "At its size, the gap in r²SCAN+rVV10 is typically 20 to 40% too narrow, by our tests, and can be under half the real one."]}, "run_times": {"this_property": ["Our DFT code, r²SCAN+rVV10 single point with density of states (8 atoms, 6×6×6 k-mesh, 11×11×11 k-mesh for the density of states): 14 s on 16 vCPUs (AMD EPYC)."]}}